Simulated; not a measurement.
{"formula": "Ba2CaF6", "space_group": "Immm", "property": "point defect", "of": {"defect": "Ca on Ba's site"}, "method": {"name": "r²SCAN supercell at one k-point, searched from several starting structures in PBEsol, corrected for its size, and set against HSE06's band edges", "program": "VASP 6.6.1, with our DFT code for the band edges and the permittivity, and pydefect 0.10.1 for the correction"}, "notes": ["Charges from +2 to −2 were calculated, in a supercell of 72 atoms whose images lie 10.3 Å apart. There, at one mean-value k-point, away from Γ, VASP relaxed 19 defect structures with PBEsol, and then, with r²SCAN, the best at each charge that the defect held. A relaxation stops, often at its first step in the second functional, once it is predicted to gain under 4 meV more in the first or 8 meV in the second, and that gain is counted. One that runs out of steps may have up to 50 meV left. The size correction (after Kumagai and Oba) uses a static permittivity of 7.6 to 11.1 by axis.", "F₂ is taken as no richer than at 1000 K and 1 bar, and all else is at 0 K.", "The remaining notes are on the crystal's structure and ground state.", "The gap of a halide in r²SCAN is typically 25 to 35% too narrow, by our tests."], "caution": "Some of these results are doubtful; see the notes after them.", "values": {"host_band_gap_eV": 8.66, "stable_charges": [0], "further_charges_may_be_stable": true, "transition_levels": [], "formation_energy_with_fermi_level_at_valence_band_top_eV": {"0": 0.06}, "formation_energy_with_fermi_level_in_mid_gap_eV": 0.06, "growth_for_these_energies": {"favours_the_defect": "most", "chemical_potentials_from_elements_at_0_K_eV": {"Ca": -0.18, "Ba": 0.0}, "in_equilibrium_with": ["the phases into which the crystal would decompose, in its place", "solid BaF₂ from the Materials Project", "solid CaF₂ from the Materials Project"]}}, "structure": {"cell": {"a": 4.219, "b": 5.993, "c": 12.493}, "sites": [["Ba", "4i", 0, 0, 0.3368], ["Ca", "2a", 0, 0, 0], ["F", "4h", 0, 0.278, 0.5], ["F", "8l", 0, 0.2347, 0.1536]], "relaxed_in": "r²SCAN", "starting_structure": "a calculated one from the Alexandria database"}, "ground_state": {"method": "r²SCAN", "program": "our DFT code", "energy_above_hull_meV_per_atom": 43, "magnetic_order": "none"}, "notes_on_the_results": {"notes": ["Aligned by the mean electrostatic potential, HSE06's valence-band top lies 1.02 eV below r²SCAN's, and its conduction-band bottom 0.39 eV above r²SCAN's, whose gap is 7.25 eV with the supercell's settings. Unless it is said below, a deep level stays put while those edges move, so its depth changes by that edge's shift.", "At a charge of 0, it has 8 F at 2.41 to 2.53 Å, where Ba had 8 F at 2.63 to 2.69 Å. At a charge of −1, with one unpaired electron and 69% of the atoms' spin on four Ba, it has 8 F at 2.33 to 2.50 Å, where Ba had 8 F at 2.63 to 2.69 Å. At a charge of +1, with one unpaired electron and 96% of the atoms' spin on two F, it has 8 F at 2.30 to 2.70 Å, where Ba had 8 F at 2.63 to 2.69 Å, and lies 0.3 Å off the site, and one F atom has moved 0.8 Å towards the defect's site. At a charge of +2, it has 8 F at 2.30 to 2.81 Å, where Ba had 8 F at 2.63 to 2.69 Å, and lies 0.3 Å off the site, and one F atom has moved 0.9 Å towards the defect's site. At a charge of −2, it has 7 F at 2.38 to 2.84 Å, where Ba had 8 F at 2.63 to 2.69 Å (of which 1 F is now 4.87 Å away), and one F atom has moved 2.2 Å away from the defect's site.", "These energies put the crystal 43 meV per atom above its competing phases of other formulas, so it is taken as level with them, which narrows the chemical potentials' range or fixes them.", "The following capture's numbers are only for information, and aren't settled, since the energy of one of its two charges isn't. At a charge of +1 the defect can capture an electron from the conduction-band bottom, which frees 7.61 eV. The atoms then move, by 5.6 amu^½ Å in mass-weighted distance, and give 2.88 eV to phonons, so the emission peaks at 4.73 eV. Of that relaxation, 0.57 eV is the correction for the cell's size, mostly for the ions' polarisation beyond it. The motion and its forces are only those within the cell. By the forces that set off that motion, the phonons' mean energy is 55 meV, and so the Huang–Rhys factor is 53. That makes the band 0.93 eV wide at half its height in the cold, and 1.05 eV at 300 K. The two states' parabolas cross 1.9 eV up, which is the classical barrier to capture without light. Any error in HSE06's gap passes into these energies.", "At a charge of +1, but for the move of the valence-band top to HSE06's, holes are bound hardly more deeply than in the perfect crystal, if at all, and may lie on the host. So that charge isn't counted. At a charge of −1, but for the move of the conduction-band bottom to HSE06's, electrons are bound hardly more deeply than in the perfect crystal, if at all, and may lie on the host. So that charge isn't counted. Whether a charge more positive than 0 is stable isn't known, since that turns on an energy that this method can't give. Whether a charge more negative than 0 is stable isn't known, since that turns on an energy that this method can't give.", "These numbers aren't settled, and are only for information. With the Fermi level at the valence-band top, the formation energy came out at −1.03 eV at a charge of +2, −0.99 eV at +1, 8.41 eV at −1 and 17.03 eV at −2. Counted from the valence-band top, the runs put the level (+2/+1) at 0.04 eV, the level (+1/0) at 1.05 eV, the level (0/−1) at 8.36 eV and the level (−1/−2) at 8.62 eV.", "An electron that might trap itself beside it wasn't sought. This Ca has its usual valence at a charge of 0, so at −2 the last electrons may be trapped on the host's atoms beside it. This Ca has no valence electron left to give once the defect's charge is 0, so at +2 the further holes are on the host's atoms. Only the nearest neighbours are listed, so longer bonds may be left out. HSE06 often makes so wide a gap too narrow, by a few tenths of an eV or, in the widest, by over 2 eV, so levels may lie further from one edge or both than is given, and one just inside the true gap may be missed. The edges' error also passes into the formation energies of charged states, and of those with a shallow or localised carrier."], "on_the_method": {"known_error": "This sort of defect wasn't checked systematically, but donors' levels deeper than 0.1 eV were 0.4 eV from measured ones on average, and anion vacancies' 0.6 eV; formation energies were 0.5 eV off for Schottky and Frenkel pairs, nearly all in halides, and a like calculation of neutral oxygen vacancies was 0.8 eV off."}}, "run_times": {"this_property": ["Our DFT code, r²SCAN single point (9 atoms, 64 k-points): 6 s on 4 vCPUs (Intel Xeon).", "Our DFT code, HSE06 single point with band energies (9 atoms, 48 k-points, bands at 5 k-points): 29 s on 16 vCPUs (AMD EPYC).", "Our DFT code, r²SCAN single point with band energies (9 atoms, 135 k-points, bands at 4 k-points): 9 s on 4 vCPUs (Intel Xeon).", "Our DFT code, r²SCAN DFPT Γ-point phonons, permittivity and Born charges with their ground state (9 atoms, 64 k-points, further k-points of its own for the field's response): 17 s on 16 vCPUs (AMD EPYC).", "pydefect, finite-size charge corrections, 19 runs: 2 to 4 s each on 4 vCPUs, summing to 43 s.", "Its runs, timed or not, include those on the perfect crystal, and any on an element, but not those behind its hull of competing phases."]}}